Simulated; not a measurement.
{"subject": "Segregation of Ta in place of Al to the coincidence interface of NiAl(110) with O-terminated α-quartz SiO2(0001)", "series": ["Guests in place of Al at the coincidence interface of NiAl(110) with O-terminated α-quartz SiO2(0001), in which the guest changes", "Ta in place of Al at the interfaces of NiAl (CsCl type), in which the other material or the faces that meet changes"], "method": "Plane-wave PAW r²SCAN, at a cutoff of 540 eV, with no spin–orbit coupling, zero-point energy or entropy. The periodic cell has 320 sites and one guest for every 1.74 nm² of the interface, 8.6 Å from its images. Its size is fixed, and its second interface, whose atoms are held, is 12.1 Å away across the NiAl. The learned potential PET-MAD proposed forms at the interface from 118 starts. r²SCAN relaxed 9 of those forms, mostly the likeliest to be lowest. The perfect crystal, in a cell of 128 sites, was searched likewise. Throughout, the perfect crystal included, the guest replaces one Al atom. It may prefer another sort of site, which isn't compared here. A guest beside a vacancy wasn't tried, and a large one may lie lower there. Nor was it tried on the sites of the SiO2 or inside that, where it may lie lower. Relaxations ran to 0.015 eV/Å, looser than the program's default, on 2 k-points with a Gaussian smearing of 0.25 eV. Each energy is a single point on 14 k-points, at a smearing of 0.15 eV, with a search for lower electronic states, extrapolated to no smearing. In those the program solves a few k-points and interpolates to the rest, which isn't its default, and the search's trials take a coarser mesh. The other cells' meshes are about as dense. The other methods are such single points on r²SCAN's lowest structures, scaled to their own volume of NiAl: PBEsol (510 eV, lengths × 0.9993) and RPBE (510 eV, lengths × 1.0186). Neighbours are an element's atoms up to 1.25 times as far as its nearest. A segregation energy is a form's energy less that of the guest's lowest form in the perfect crystal, so a negative one means that the interface binds it. Whether the guest would dissolve or precipitate isn't tested.", "known_errors": "In our tests on 6 cases at interfaces, twice the area moved the lowest segregation energy by 0.04 eV on average (8% of the mean size, and at most 0.11 eV), and the change in the work of separation by 0.07 eV on average (8% of the mean size, and at most 0.18 eV). Harder searches on other potentials found a form over 0.05 eV lower, in the bulk or at the interface, in none of 20 random cases, and on the faces in 4 of 20. None of those tests had a compound wire or SiO2. ", "lab_check": "Too few measurements could be compared to pass or fail our segregation energies at interfaces. Against the only one, a loosely measured enthalpy at Al's interface with Al₂O₃, r²SCAN bound the guest too weakly, by 57% of the measured size.", "clean_interface": {"method": "r²SCAN", "surface_cells_of_wire_and_partner": [15, 8], "angle_between_their_shortest_lattice_vectors_deg": 30.0, "wire_strain_percent": 0, "partner_principal_strains_percent": [2.9, 0.8], "wire_thickness_A": 12.1, "partner_thickness_A": 10.9, "wire_atoms_in_a_full_layer": 30, "wire_atoms_added_at_the_interface": 4, "wires_outer_layers": [{"atoms": 5, "spacing_from_the_partners_first_layer_A": 0.46}, {"atoms": 29, "spacing_from_the_partners_first_layer_A": 2.39}], "pairs_across_the_interface": {"Al-O": {"shortest_A": 1.72, "within_2.24_A": {"pairs_per_nm2": 14.4, "mean_A": 1.88}}, "Al-Si": {"shortest_A": 2.82}, "Ni-O": {"shortest_A": 2.18, "within_2.28_A": {"pairs_per_nm2": 1.1, "mean_A": 2.21}}, "Ni-Si": {"shortest_A": 3.21}}, "work_of_separation_J_m2": 5.68, "parted_face": "The faces keep the interface's own arrangement or number of atoms, so they aren't both perfect.", "work_of_adhesion_against_a_perfect_face_J_m2": 5.0, "work_of_parting_one_layer_within_the_wire_J_m2": 3.37, "bonds_that_the_partners_bare_face_formed_A": {"O-O": [1.44, 1.61, 1.61, 1.61, 1.61, 1.62, 1.62]}, "partner": "Every layer of it has distorted, by 0.31 to 1.19 Å.", "found_by": "learned potentials' searches over translations and the number of the wire's formula units, with the lowest forms relaxed in r²SCAN. The orientation and termination were chosen, and the interface was kept sharp.", "antisites": "The clean interface already has Ni on sites of the crystal's Al (1.3 to 1.6 Å from the plane). Sites here are named by their atoms in the clean cell. So a guest or vacancy in such an atom's place is really on the other sublattice, and its binding includes that antisite's removal, while the other element in its place restores the crystal's order."}, "in_the_perfect_crystal": [{"form": "in place of Al", "r²SCAN": {"site_without_the_guest": {"neighbours": "8 Ni at a mean 2.48 Å and 6 Al at a mean 2.86 Å", "Voronoi_volume_A3": 11.7}, "guest_to_neighbours_A": {"Ni": [2.51, 2.51, 2.51, 2.51, 2.51, 2.51, 2.51, 2.51], "Al": [2.9, 2.9, 2.9, 2.9, 2.9, 2.9]}, "guest_Voronoi_volume_A3": 12.2, "largest_move_of_the_host_A": 0.04, "guest_Bader_charge_e": 1.14, "guest_Hirshfeld_moment_muB": 0.0}, "PBEsol": {"guest_Hirshfeld_moment_muB": 0.0}, "RPBE": {"guest_Hirshfeld_moment_muB": 0.0}}], "at_the_interface": [{"form": "in place of Al, 1.1 Å from the plane", "such_places_per_nm2": 0.57, "r²SCAN": {"site_without_the_guest": {"neighbours": "1 O at a mean 1.82 Å and 6 Ni at a mean 2.60 Å", "Voronoi_volume_A3": 14.0}, "guest_off_that_site_A": 0.33, "guest_to_neighbours_A": {"O": [2.03, 2.33], "Ni": [2.47, 2.58, 2.63, 2.64, 2.68, 2.76]}, "guest_Voronoi_volume_A3": 13.8, "largest_move_of_the_host_A": 0.61, "guest_Bader_charge_e": 1.68, "guest_Hirshfeld_moment_muB": 0.0, "segregation_energy_eV": -1.02}, "PBEsol": {"guest_Hirshfeld_moment_muB": 0.0}, "RPBE": {"guest_Hirshfeld_moment_muB": 0.0}}, {"form": "in place of Al, 1.2 Å from the plane", "such_places_per_nm2": 0.57, "r²SCAN": {"site_without_the_guest": {"neighbours": "1 O at a mean 1.78 Å and 7 Ni at a mean 2.58 Å", "Voronoi_volume_A3": 12.2}, "guest_to_neighbours_A": {"O": [1.92], "Ni": [2.45, 2.5, 2.54, 2.62, 2.62, 2.66, 2.7]}, "guest_Voronoi_volume_A3": 12.8, "largest_move_of_the_host_A": 0.24, "guest_Bader_charge_e": 1.56, "guest_Hirshfeld_moment_muB": 0.0, "segregation_energy_eV": -0.87}}, {"form": "in place of Al, 1.1 Å from the plane", "such_places_per_nm2": 0.57, "r²SCAN": {"site_without_the_guest": {"neighbours": "1 O at a mean 1.93 Å and 7 Ni at a mean 2.61 Å", "Voronoi_volume_A3": 12.9}, "guest_to_neighbours_A": {"O": [2.08], "Ni": [2.51, 2.52, 2.56, 2.57, 2.62, 2.69, 2.69]}, "guest_Voronoi_volume_A3": 13.3, "largest_move_of_the_host_A": 0.12, "guest_Bader_charge_e": 1.44, "guest_Hirshfeld_moment_muB": 0.0, "segregation_energy_eV": -0.86}}, {"form": "in place of Al, 0.9 Å from the plane", "such_places_per_nm2": 0.57, "r²SCAN": {"site_without_the_guest": {"neighbours": "1 O at a mean 1.82 Å", "Voronoi_volume_A3": 13.4}, "guest_to_neighbours_A": {"O": [1.96], "Ni": [2.52, 2.53, 2.56, 2.62, 2.67, 2.75]}, "guest_Voronoi_volume_A3": 13.9, "largest_move_of_the_host_A": 0.13, "guest_Bader_charge_e": 1.47, "guest_Hirshfeld_moment_muB": 0.0, "segregation_energy_eV": -0.86}}, {"form": "in place of Al, 1.1 Å from the plane", "such_places_per_nm2": 0.57, "r²SCAN": {"site_without_the_guest": {"neighbours": "1 O at a mean 2.22 Å, 7 Ni at a mean 2.58 Å and 5 Al at a mean 3.10 Å", "Voronoi_volume_A3": 13.8}, "guest_to_neighbours_A": {"O": [2.21], "Ni": [2.48, 2.53, 2.58, 2.58, 2.63, 2.64, 2.65], "Al": [2.99, 3.11, 3.12, 3.14, 3.16]}, "guest_Voronoi_volume_A3": 13.8, "largest_move_of_the_host_A": 0.07, "guest_Bader_charge_e": 1.41, "guest_Hirshfeld_moment_muB": 0.0, "segregation_energy_eV": -0.81}}, {"form": "in place of Al, 1.0 Å from the plane", "such_places_per_nm2": 0.57, "r²SCAN": {"site_without_the_guest": {"neighbours": "1 O at a mean 1.87 Å and 6 Ni at a mean 2.58 Å", "Voronoi_volume_A3": 12.8}, "guest_to_neighbours_A": {"O": [1.9], "Ni": [2.52, 2.52, 2.53, 2.56, 2.67, 2.72]}, "guest_Voronoi_volume_A3": 12.9, "largest_move_of_the_host_A": 0.58, "guest_Bader_charge_e": 1.5, "guest_Hirshfeld_moment_muB": 0.0, "segregation_energy_eV": -0.76}}, {"form": "in place of Al, 1.3 Å from the plane (the roomiest site)", "such_places_per_nm2": 0.57, "r²SCAN": {"site_without_the_guest": {"neighbours": "7 Ni at a mean 2.51 Å, 4 Al at a mean 2.99 Å and 2 O at a mean 3.17 Å", "Voronoi_volume_A3": 15.5}, "guest_off_that_site_A": 0.54, "guest_to_neighbours_A": {"O": [2.39, 2.42], "Ni": [2.47, 2.49, 2.54, 2.59, 2.67, 2.77, 2.84], "Al": [2.87, 3.17, 3.25, 3.33]}, "guest_Voronoi_volume_A3": 14.7, "largest_move_of_the_host_A": 0.5, "guest_Bader_charge_e": 1.42, "guest_Hirshfeld_moment_muB": 0.0, "segregation_energy_eV": -0.3}}, {"form": "in place of Al, 0.8 Å from the plane, towards the SiO2 (the tightest site)", "such_places_per_nm2": 0.57, "r²SCAN": {"site_without_the_guest": {"neighbours": "4 O at a mean 1.91 Å", "Voronoi_volume_A3": 9.9}, "guest_to_neighbours_A": {"O": [1.85, 1.92, 2.09, 2.27], "Ni": [2.33, 2.82]}, "guest_Voronoi_volume_A3": 10.9, "largest_move_of_the_host_A": 0.74, "guest_Bader_charge_e": 2.27, "guest_Hirshfeld_moment_muB": 0.0, "segregation_energy_eV": -0.03}}], "lowest_form": {"segregation_energy_eV": {"r²SCAN": -1.02, "PBEsol": -0.79, "RPBE": -0.82}, "agreement": "The methods agree on the sign. In r²SCAN, PBEsol and RPBE the interface binds the guest. They span 0.23 eV, or 23% of the largest."}, "cohesion": {"method": "The cell is parted between its two materials by 13 Å of vacuum, with a dipole correction, and relaxed. The change in the work of separation is the guest's energy on the faces less that in its lowest form at the interface (Rice and Wang's measure), so a positive one strengthens it and a negative one embrittles it. This is ideal brittle parting, with no plasticity, and it matters only as far as the guest gathers there. r²SCAN relaxed 5 of the potential's forms on the faces. The two materials stay joined at the cell's second interface.", "lab_check": "This sort missed its lab check, of the sign of a guest's effect on adhesion. With the guest in the lowest form that counted on either face, r²SCAN (in some cases r²SCAN+rVV10) had the right sign in 12 of 13 cases where it lowers a measured adhesion, and in 6 of 11 where it raises one (3 of 11 before we found values on oxides' faces unsound, and stopped counting them). With the guest kept on the wire's face those were 9 of 13 and 9 of 11. Most of the measurements are loose, and a bare face can be far more reactive than a real one.", "doubts": ["The bare oxygen-rich face is far more reactive than a real one, and the lowest way of pairing its oxygens wasn't searched for.", "Some of these results are doubtful; see the notes after them."], "with_the_guest_on_the_face_of_the_wire": {"form": "in place of Al, 1.6 Å beneath the outermost plane of the face of NiAl, though open to the vacuum", "r²SCAN": {"site_without_the_guest": {"neighbours": "7 Ni at a mean 2.56 Å and 4 Al at a mean 2.89 Å"}, "guest_to_neighbours_A": {"Ni": [2.47, 2.52, 2.57, 2.58, 2.61, 2.63, 2.69], "Al": [2.71, 2.98, 3.04, 3.07, 3.22]}, "largest_move_of_the_host_A": 0.14, "guest_Bader_charge_e": 1.06, "guest_Hirshfeld_moment_muB": 0.06, "change_in_work_function_eV": -0.01, "segregation_energy_eV": -0.25}, "PBEsol": {"guest_Hirshfeld_moment_muB": 0.0}, "RPBE": {"guest_Hirshfeld_moment_muB": 0.0}, "change_in_work_of_separation_eV_per_guest": {"r²SCAN": 0.77, "PBEsol": 0.62, "RPBE": 0.7}, "at_this_coverage": {"r²SCAN": {"J_m2": 0.07, "percent_of_the_clean_work": 1.2}}, "agreement": "The methods agree on the sign. In r²SCAN, PBEsol and RPBE it raises the work of this parting, which may not be the easiest. They span 0.15 eV, or 19% of the largest."}, "with_the_guest_on_the_face_of_the_other_material": "No value is given. That parting may be the easier one.", "notes_on_the_results": {"doubts": ["In r²SCAN, PBEsol and RPBE, on the faces, the cell without the guest is magnetic, and the guest can change its moments.", "The clean NiAl parts more easily within itself, so this isn't where the joint would break, and its own atoms may also gain by staying on the other face.", "So its faces are metastable, and the value of a guest that disturbs them is unsure by up to about 1.0 eV."]}}, "structure": {"about": "The lowest form at the interface, relaxed in r²SCAN, in Å, from the guest outwards. The interface is normal to z.", "cell": [[8.591, 0.0, 0.0], [0.0, 20.248, 0.0], [-0.206, -1.118, 22.998]], "atoms": "Ta 0.00 0.00 0.00; O -0.33 -1.54 1.29; O 0.87 1.10 1.86; Ni 1.28 1.94 -0.82; Ni -1.71 1.86 -0.48; Ni 2.55 -0.13 -0.63; Ni -1.60 -0.24 -2.09; Ni 1.04 -0.16 -2.46; Ni -1.55 -2.26 -0.32; Al -0.34 1.83 -2.52; Al -0.20 -2.23 -2.26; Al 2.51 1.58 1.17; Al -3.21 -0.03 -0.23; Si 0.49 -2.61 2.24; Al -2.16 2.35 1.75; Si 0.42 2.15 3.03; O -3.43 -0.73 1.40; Al -0.15 3.86 -0.39; O 1.65 -1.81 3.04; Al 2.54 -2.14 -2.22; O 1.13 -3.71 1.16; O -0.81 3.05 2.57; Al 2.64 1.76 -2.65; O -2.60 1.05 3.16; Al -3.07 1.79 -2.51; Al -0.18 -4.39 -0.14; Al -3.04 -2.22 -2.28; Ni 3.94 1.88 -0.72; Al -0.29 -0.24 -4.45; O 3.54 1.15 2.50; O -0.13 1.28 4.29; Ni 4.05 -2.15 -0.48; Ni 2.55 3.87 -0.36; O -0.48 -3.42 3.26; Ni 1.19 3.85 -2.53; Si -3.95 0.03 2.71; Ni 4.15 -0.22 -2.45; Ni -1.75 3.85 -2.35; O 1.70 3.09 3.34; Ni 1.21 -4.27 -2.21; Al 2.61 -4.26 0.07; Ni 1.12 1.80 -4.53; Ni 1.18 -2.25 -4.32; Si -1.71 1.16 4.60; Ni -1.63 -4.24 -2.21; Al -3.35 3.90 -0.15; Al 2.61 -0.25 -4.46; Ni -1.66 -2.29 -4.34; Ni -1.71 1.80 -4.60; Al -3.10 -4.22 -0.14; Si 2.66 -1.56 4.30; O -3.26 3.77 1.79; Al -3.06 -0.26 -4.43; O -2.03 -0.23 5.29; O 4.13 -1.05 3.81; O 2.08 -0.44 5.32; Al -0.29 3.82 -4.45; Al 2.18 5.35 1.44; Si -1.70 -3.96 4.22; Al -0.22 -4.28 -4.26; Ni 1.15 5.91 -0.60; Ni 4.03 3.82 -2.42; Ni -1.64 5.87 -0.50; O -3.04 -4.15 3.33; Ni 3.99 -4.18 -2.12; Ni 4.05 -2.25 -4.29; Al -0.29 5.85 -2.46; O -2.21 2.43 5.43; Si 2.64 3.47 4.62; Ni 4.10 1.74 -4.55; O -1.96 -2.86 5.37; Al 2.62 3.80 -4.49; O 4.21 -4.77 1.20; O 0.98 5.87 2.58; O 2.79 -2.97 5.06; Ni 1.24 -6.36 -0.47; Ni -1.70 -6.29 -0.43; O 2.70 2.17 5.54; Al 2.63 -4.25 -4.24; Ni 1.19 -0.26 -6.51; Al -3.14 3.80 -4.43; Si -1.91 -1.52 6.24; Al -0.24 -6.30 -2.30; Ni -1.67 -0.29 -6.53; Al -3.13 -4.27 -4.24; Al -0.25 1.73 -6.57; Si 2.37 0.80 6.32; Al -0.21 -2.29 -6.41; Si -3.83 4.81 2.94; Al 2.62 5.83 -2.43; O 4.13 3.89 4.13; Al -3.14 5.86 -2.35; Si -3.89 -5.37 2.68; O 3.64 5.73 2.31; Ni 3.98 5.95 -0.48; Al 2.65 -6.27 -2.31; O -0.52 -1.37 7.05; O -2.66 5.75 3.51; Al 2.61 1.75 -6.55; Al 2.61 -2.28 -6.44; O -1.14 4.89 5.39; Al -3.13 -6.28 -2.29; O 1.06 0.98 7.26; Ni 1.18 5.87 -4.41; O 1.97 4.71 5.41; O -1.41 -5.37 4.97; Al -3.13 -2.28 -6.37; O 3.35 -5.69 3.49; Si -1.65 3.67 6.32; Al -3.14 1.73 -6.59; Ni -1.75 5.84 -4.38; Ni 4.03 -6.38 -0.39; Ni 1.17 3.76 -6.47; Ni 4.04 -0.28 -6.49; Ni -1.74 3.78 -6.45; Ni 1.22 -6.31 -4.26; Ni 1.24 -4.31 -6.27; Si 2.29 -4.01 6.18; O 0.97 -6.82 3.50; O -3.00 -6.68 2.60; Ni -1.65 -4.32 -6.25; Ni -1.68 -6.29 -4.28; O 0.96 -3.49 6.93; O -0.36 3.20 7.14; Si 0.55 7.33 3.00; Al -0.19 7.94 -0.03; Si -1.70 6.23 4.71; O 1.86 -5.43 5.56; O -3.20 -1.48 7.22; O 3.72 0.54 7.16; Si 2.27 -6.46 4.40; Si 0.42 -2.35 7.93; Al 2.56 7.89 -0.46; Ni 1.11 7.88 -2.39; Al -0.30 -8.32 -0.08; O -0.68 -8.12 1.80; Ni 4.06 5.83 -4.39; O -0.53 7.23 4.18; Ni -1.71 7.90 -2.24; Al -3.04 7.84 0.11; Si 0.48 2.24 8.11; O 0.20 8.32 1.76; Ni 4.04 3.78 -6.47; Al -0.25 -0.32 -8.56; Ni 4.00 -4.28 -6.27; Al -2.51 -8.08 1.72; Al -0.28 5.80 -6.39; Ni 4.04 -6.31 -4.32; Ni 1.18 -8.33 -2.34; Al 2.67 -8.33 -0.27; Ni -1.64 -8.29 -2.37; Si 0.38 -8.26 3.05; O -2.86 4.17 7.25; Ni -1.67 -2.35 -8.40; Al 2.63 -0.30 -8.52; Ni 1.23 1.73 -8.67; Al -0.21 -6.33 -6.29; Ni -1.69 1.70 -8.61; Ni -3.10 -8.37 -0.44; Si -3.83 -0.26 8.07; O 1.70 -1.68 8.65; O -2.58 0.63 8.58; O -2.80 8.34 1.84; Al -0.31 7.87 -4.36; Si 2.26 5.92 6.43; O 3.50 -4.18 7.22; Al 2.61 5.81 -6.43; Si -1.89 -6.46 6.08; Ni 1.28 -2.33 -8.67; Al -3.10 -0.32 -8.53; O 1.85 8.32 3.44; Ni 4.12 7.90 -2.29; Al -0.31 3.76 -8.39; Al -3.14 5.81 -6.45; Al -0.16 -4.36 -8.25; O 1.79 2.99 8.65; Al 2.64 -6.34 -6.34; Al 2.64 7.87 -4.35; Al -0.22 -8.33 -4.34; Al -3.14 -6.33 -6.28; Ni 4.01 -8.29 -2.37; Al -3.12 7.88 -4.32; O -2.46 7.12 5.82; O -0.47 1.86 9.35; O -0.53 -2.94 9.07; O 2.77 7.22 5.63; O 0.88 6.30 7.19; Al 2.57 3.81 -8.46; O -3.06 -5.85 7.01; Ni 4.00 -2.32 -8.57; Ni 3.95 1.75 -8.73; O 1.54 -9.24 2.67; O 2.87 -7.82 5.07; Al 2.61 -8.35 -4.37; Al -3.14 -4.33 -8.18; O -0.60 -6.85 6.95; Al -3.15 3.76 -8.47; O -2.51 -7.81 5.38; Al 2.62 -4.34 -8.43; O 3.41 5.49 7.45; Al -3.12 -8.32 -4.34; O -0.46 -8.90 4.28; Al 1.82 9.56 1.79; O -3.07 -3.82 8.76; Ni -1.67 9.90 -0.48; Ni 1.24 9.96 -0.54; Si -1.74 1.01 9.90; Ni 1.16 7.83 -6.34; Si 2.86 8.53 4.73; Al -0.27 9.91 -2.36; Ni -1.74 7.84 -6.34; Si -3.96 -4.97 8.03; O 4.00 -0.73 9.40; Ni 1.14 5.80 -8.44; Si -3.92 4.87 8.24; Ni -1.70 5.75 -8.45; Si 2.62 -1.37 9.94; Si -3.69 9.34 2.70; O -2.82 -9.49 3.21; Ni -1.73 -6.32 -8.18; Si -1.99 -9.17 4.67; Ni 1.20 -0.44 -10.42; Si -1.71 -3.88 9.61; Al 2.66 9.90 -2.39; Ni 1.29 -6.34 -8.31; O 3.63 9.75 1.81; O -4.25 8.75 4.12; Ni -1.63 -8.35 -6.33; Ni 1.19 -8.38 -6.42; Ni 3.99 9.86 -0.35; Ni -1.73 -0.20 -10.52; Al -3.14 9.96 -2.28; Al -0.22 1.73 -10.60; Al -0.33 -2.40 -10.51; Si 2.72 3.35 9.92; Ni 1.18 9.86 -4.35; O 4.17 3.76 9.29; O -1.08 -0.15 10.85; Ni 4.07 7.84 -6.41; O 1.39 -6.47 8.70; Ni -1.71 9.92 -4.32; Si 0.45 -7.55 7.95; Si -2.18 8.50 6.60; Ni 0.99 3.84 -10.26; Si 0.20 7.31 8.25; Ni -1.67 -4.45 -9.97; Ni 3.99 5.84 -8.51; O 1.80 -0.39 10.95; O -1.22 -5.39 9.63; Ni -1.66 3.81 -10.30; Si 2.63 -8.95 6.20; Al -3.03 -2.48 -10.50; Ni 4.15 -0.30 -10.42; Al -3.15 1.82 -10.62; O 1.35 -8.59 7.11; O -0.81 8.34 7.50; Ni 4.02 -8.38 -6.39; Ni 0.95 -4.48 -10.36; Ni 4.05 -6.40 -8.45; O -3.22 6.10 9.02; Al -0.31 7.79 -8.26; Al 2.59 1.96 -10.89; O -0.65 6.49 9.36; O -2.70 1.76 11.00; O -2.03 9.79 5.62; O 2.98 2.10 10.93; O 2.38 9.84 5.54; Ni 4.07 9.90 -4.35; Al 2.65 -2.64 -10.94; O 3.91 -5.89 9.14; O 3.13 -2.59 10.88; Al 2.58 7.86 -8.31; Al -0.26 9.87 -6.34; Ni 3.98 3.99 -10.31; O -1.97 -3.26 11.14; O 2.05 4.58 10.69; Al -0.23 -8.32 -8.44; Ni 4.30 -4.48 -10.17; Si 2.50 -6.22 9.88; Al -3.06 7.85 -8.48; Ni -0.26 -6.53 -10.06; Al 2.61 9.86 -6.40; O -3.51 8.78 7.49; Al -0.39 5.96 -10.53; Al -3.05 -8.34 -8.24; O 2.00 -5.01 10.85; Si -2.08 6.41 10.10; Al -3.11 9.87 -6.36; O 1.43 8.05 9.00; Al 2.58 -8.41 -8.42; O 3.97 -9.06 7.10; O -0.36 -8.39 9.07; Al 2.42 5.95 -10.58; Al -3.10 5.90 -10.49; O -2.01 5.15 11.17; Al 2.55 -6.53 -10.48; Al -2.89 -6.50 -10.56; Al -1.07 -6.35 11.03; Ni 1.08 7.95 -10.12; Ni 1.07 9.86 -8.43; Ni -1.66 9.90 -8.32; O -2.77 -9.50 8.92; Ni -1.30 8.44 -10.24; O -2.26 -7.70 10.70; Ni 3.88 7.77 -10.22; O 2.66 -7.54 10.79; Si -1.62 -8.97 9.90; Ni -1.86 -8.68 -10.20; Si 2.40 8.81 10.03; O -2.42 7.75 10.92; Ni 4.13 9.85 -8.43; Si -4.05 -10.11 8.19; Ni 4.24 -8.44 -10.11; O 3.44 8.03 11.07; O 3.32 -10.43 9.20; Al 2.65 9.90 -10.32; O 1.46 9.47 11.21; O -1.10 -10.07 10.95; Al 0.07 10.29 -10.90; Al -3.32 9.73 -10.95"}, "run_times": ["relaxations with the learned potential PET-MAD, which propose the guest's sites, 3 runs (128 to 320 atoms): 56 to 2,889 s each on 16 vCPUs (AMD EPYC).", "r²SCAN relaxation, 2 runs (128 atoms): 140 to 193 s each on 8 vCPUs (AMD EPYC, AMD EPYC 9755).", "r²SCAN single point, with a search for lower electronic states, in the DFT code, 13 runs (128 to 320 atoms): 40 to 566 s each on one H100.", "PBEsol stresses of the perfect crystal, for its lattice, in the DFT code (2 atoms): 5 s on 16 vCPUs (AMD EPYC).", "PBEsol single point, with a search for lower electronic states, in the DFT code, 4 runs (128 to 320 atoms): 25 to 137 s each on one H100.", "PBEsol single point, with a search for lower electronic states, in the DFT code, 3 runs (128 to 320 atoms): 19 to 124 s each on one H200.", "RPBE stresses of the perfect crystal, for its lattice, in the DFT code (2 atoms): 7 s on 16 vCPUs (AMD EPYC).", "RPBE single point, with a search for lower electronic states, in the DFT code, 5 runs (128 to 320 atoms): 23 to 165 s each on one H100.", "r²SCAN relaxation, 2 runs (320 atoms): 22 to 61 s each on one H200.", "r²SCAN relaxation, 20 runs (320 atoms): 16 to 124 s each on one H100.", "r²SCAN single point, with a search for lower electronic states, in the DFT code, 2 runs (320 atoms): 98 to 514 s each on one H200.", "RPBE single point, with a search for lower electronic states, in the DFT code, 2 runs (320 atoms): 40 to 150 s each on one H200."]}